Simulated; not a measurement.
{"material": "amorphous C₉₀B₅N₅ at 3.092 g/cm³", "nominal_atomic_percent": {"B": 5.0, "C": 90.0, "N": 5.0}, "how_its_cells_were_made": "Learned potentials (NEPs) cooled 6 melts of about 100 atoms (starting temperature 5000 to 6000 K) at 43 to 210 K/ps, at the stated density. Of several coolings of each, the amorphous one of lowest energy was annealed by the learned potential PET-MAD. The amorphous ones were 6 from NEP89. VASP, in r²SCAN+rVV10 without spin, then relaxed each glass's atoms at 0 K. Springs hindered gas molecules from forming while it was hot. The density is an input. So fast a quench leaves far more dangling bonds than a real film has, and the composition may really crystallise or unmix.", "cell": "Number 4 of 6. One cell's values scatter about the glass's.", "atoms_in_the_cell": {"B": 5, "C": 90, "N": 5}, "structure": {"method": "A learned potential's quench, last relaxed in r²SCAN+rVV10 by our DFT code.", "cubic_cell_side_angstrom": 8.65, "positions_angstrom": {"B": [[5.4, 6.08, 7.12], [7.73, 4.5, 4.59], [4.88, 6.24, 1.11], [7.53, 1.61, 2.22], [4.72, 8.32, 3.02]], "C": [[2.06, 6.47, 8.22], [2.77, 1.78, 5.43], [1.15, 3.88, 5.83], [3.47, 0.2, 7.28], [4.62, 3.57, 2.69], [5.76, 0.89, 4.88], [0.93, 1.37, 6.33], [2.4, 6.68, 2.63], [7.16, 1.26, 0.66], [1.68, 8.51, 4.01], [3.53, 5.67, 5.49], [5.2, 1.21, 3.42], [1.67, 4.47, 1.93], [5.89, 1.98, 0.53], [4.59, 5.25, 4.37], [5.61, 3.58, 7.57], [5.91, 3.58, 3.41], [5.53, 8.03, 5.05], [6.15, 2.33, 6.93], [0.54, 3.24, 3.23], [1.59, 0.17, 2.66], [0.53, 4.96, 6.97], [7.89, 6.97, 4.23], [2.12, 7.06, 4.07], [3.24, 7.14, 5.09], [2.62, 8.02, 6.23], [1.87, 7.64, 1.87], [8.22, 7.24, 5.68], [3.61, 2.59, 0.94], [7.65, 4.97, 1.92], [0.01, 3.1, 0.61], [2.8, 0.14, 8.65], [3.75, 4.66, 3.27], [6.49, 2.21, 3.28], [0.65, 8.1, 8.04], [1.83, 7.67, 0.4], [1.27, 5.97, 4.74], [8.23, 1.93, 5.62], [2.49, 2.72, 0.02], [4.2, 3.77, 6.89], [7.45, 4.07, 0.62], [7.69, 4.97, 7.83], [1.86, 2.65, 6.31], [0.31, 4.75, 2.68], [4.02, 2.2, 3.25], [7.4, 6.31, 8.55], [6.44, 4.74, 6.93], [7.82, 7.97, 3.13], [1.56, 1.4, 1.82], [4.63, 1.52, 0.52], [0.72, 0.98, 7.88], [7.69, 6.31, 1.32], [1.98, 3.38, 2.91], [0.72, 6.39, 6.11], [4.59, 3.13, 5.5], [3.03, 2.79, 7.29], [1.41, 3.88, 0.49], [2.81, 2.25, 2.27], [1.55, 7.24, 7.0], [7.81, 7.67, 8.05], [0.04, 5.63, 3.99], [3.79, 5.19, 0.91], [1.87, 1.33, 0.25], [5.85, 5.86, 3.82], [2.74, 3.91, 4.02], [6.4, 6.98, 4.3], [3.99, 5.3, 6.9], [5.91, 7.35, 6.29], [3.09, 5.45, 8.12], [7.05, 8.43, 0.57], [5.17, 1.82, 5.98], [2.16, 4.81, 5.06], [6.71, 4.79, 3.18], [5.45, 4.04, 4.82], [7.19, 1.36, 4.49], [3.72, 1.5, 6.63], [7.31, 7.65, 6.61], [2.9, 5.36, 2.14], [0.06, 3.26, 4.82], [7.65, 7.58, 1.77], [1.9, 0.52, 5.37], [7.48, 2.11, 6.93], [3.48, 2.71, 4.56], [4.54, 3.79, 1.19], [1.55, 5.03, 8.12], [5.51, 7.92, 0.52], [5.9, 3.48, 0.42], [4.32, 0.17, 0.02], [8.2, 1.9, 8.3], [5.81, 6.5, 8.6]], "N": [[6.62, 4.48, 5.56], [7.72, 0.59, 3.34], [4.97, 7.49, 1.87], [4.27, 7.87, 4.41], [0.22, 2.33, 2.03]]}}, "density": {"method": "It's an input.", "g_per_cm3": 3.09}, "pressure": {"method": "The static pressure at that density, in r²SCAN+rVV10 by our DFT code.", "known_error": "It was within 1.5 GPa of VASP's in 19 films. It depends on the quench, and isn't a prediction of a deposited film's stress.", "gpa": 1.7}, "thermal_conductivity": {"method": "Calculated by the harmonic theory of Allen and Feldman, in r²SCAN+rVV10 without spin, by our plane-wave PAW DFT code. That relaxed the cell's atoms again at its volume, to 0.003 eV/Å, and found its force constants by perturbation theory, at 500 eV and the k-point (¼, ¼, ¼). They were interpolated to 4×4×4 wavevectors, with the long-ranged forces of the Born charges. A mode's diffusivity sums its couplings to the others by the heat flux, and we gave that sum's delta function a Gaussian's standard deviation of 3 meV, which is four spacings of the lower half of the modes. The modes have Bose–Einstein statistics, and the structure is frozen at every temperature. Anharmonicity, the long free paths of sound waves, any electrons' heat and a film's interfaces are left out.", "known_error": "It failed its check, and can read far too low. For 17 films of silicon nitride, silicon and carbon at room temperature, it gave a median 0.7 of the measured value, and 0.4 to 1.0 for eight in ten. It told them apart no better than one constant does. Hydrogenated silicon came out at a third of the measured value, and a bulk diamond-like carbon at under a tenth. Three carbon films read 0.8 to 1.5 at room temperature, and 0.4 to 0.9 at 100 K.", "cautions": ["Some of these results are doubtful; see the notes after them."], "at_300_k_w_per_m_k": 2.29, "along_x_y_and_z_at_300_k_w_per_m_k": [2.2, 2.19, 2.49], "by_temperature_w_per_m_k": {"100 K": 0.483, "150 K": 0.958, "200 K": 1.45, "250 K": 1.9, "300 K": 2.29, "400 K": 2.89, "500 K": 3.28, "600 K": 3.54}, "notes_on_the_results": {"cautions": ["In this cell, halving or doubling the Gaussian changes the value at 300 K by 20%.", "In this cell, halving or doubling the Gaussian changes the value at 100 K by 54%."]}}, "dielectric_response": {"method": "Perturbation theory in r²SCAN+rVV10 by our DFT code, on a shifted 2×2×2 mesh, with the ions' part from the harmonic modes at Γ. One soft mode can dominate that part in a cell.", "known_error": "These weren't checked against measurements, and defect levels in a quenched cell's gap can inflate them. In 16 cells the electronic constant was a median 7% above that of a method in VASP, and the static one 11%.", "electronic_dielectric_constant": 7.19, "static_dielectric_constant": 7.89, "mean_born_charges_e": {"B": 1.24, "C": 0.02, "N": -1.67}}, "run_times": ["r²SCAN+rVV10 relaxation, perturbation theory with a field and Allen–Feldman sums in our DFT code (100 atoms): 391 s on 16 vCPUs (AMD EPYC)."]}